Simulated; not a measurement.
{"formula": "PdRhTe4", "space_group": "P2/m", "property": "electric field gradients and quadrupole couplings", "method": {"name": "r²SCAN+rVV10", "program": "our DFT code", "known_error": "In our tests on 74 crystals, 83 quadrupole couplings of various elements lay typically 10% from the measured ones, and within 25% four times in five, though small ones can be far off."}, "notes": ["The gradients are for atoms at rest. Vzz is the tensor's principal value of largest size. A coupling is the size of eQVzz/h, for the isotope's tabulated quadrupole moment Q (Stone, IAEA, INDC(NDS)-0833, 2021). A site's number counts its element's sites in the structure's order.", "Spin–orbit coupling is left out, which can move the gradients at and beside Te. In our tests it moved some heavy elements' by next to nothing, and Bi's in Bi₂Se₃ by over half.", "The gradient at Pd is what is left of large parts that cancel. In our repeats of gradients over 0.3 × 10²¹ V/m² that passed our other checks, our DFT code's and VASP's sizes differed by over a quarter at 3 of 36 sites of Pd and 12 of 55 of Pt."], "caution": "Some of these results are doubtful; see the notes after them.", "structure": {"cell": {"a": 5.249, "b": 4.007, "c": 6.938, "beta": 90.92}, "sites": [["Pd", "1a", 0, 0, 0], ["Rh", "1f", 0, 0.5, 0.5], ["Te", "2m", 0.2606, 0, 0.3476], ["Te", "2n", 0.2528, 0.5, 0.8319]], "relaxed_in": "r²SCAN+rVV10", "starting_structure": "a calculated one from the Alexandria database"}, "values": {"sites": {"Pd": {"Vzz_1e21_V_per_m2": 2.91, "asymmetry": 0.65, "Vzz_axis": "at 78° to its shortest bond (to Te)", "isotope": "105Pd", "quadrupole_coupling_size_MHz": 46.4, "highest_NQR_line_MHz": 13.0}, "Rh": {"Vzz_1e21_V_per_m2": 2.82, "asymmetry": 0.11}, "Te1": {"Vzz_1e21_V_per_m2": 20.4, "asymmetry": 0.31}, "Te2": {"Vzz_1e21_V_per_m2": 11.2, "asymmetry": 0.64}}}, "ground_state": {"method": "r²SCAN+rVV10", "program": "our DFT code", "energy_above_hull_meV_per_atom": 3, "magnetic_order": "none"}, "notes_on_the_results": {"notes": ["By Löwdin's projections, Pd's d orbitals hold 9.17 electrons, and dxy + dx²−y² − (dxz + dyz)/2 − dz² is −0.06, with z along the axis of Vzz. These counts move charge from anions to cations, so they compare only between sites with like neighbours, and to about 0.03 electron. A positive imbalance makes Vzz more positive, but uneven p orbitals, which aren't counted, often outweigh it.", "At Rh, Te1 and Te2, a coarser mesh of k-points may change the gradient by up to a quarter, or by 0.04 × 10²¹ V/m² where it is small."]}, "run_times": {"this_property": ["Our DFT code, r²SCAN+rVV10 single point with electric field gradients, 2 runs (6 atoms): 16 s (1,300 k-points) and 27 s (2,600 k-points) on 16 vCPUs (AMD EPYC).", "Our DFT code, r²SCAN+rVV10 single point (6 atoms, 576 k-points): 14 s on 16 vCPUs (AMD EPYC).", "Together these used 15 vCPU-minutes."]}}